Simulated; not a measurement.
{"material": "amorphous Si₅₆Al₁₇Ge₁₆Zr₁₁ oxide", "family": "silicate glasses and oxynitrides", "design": {"base": "Si", "second": "Al", "second_percent": 17, "third": "Ge", "third_percent": 16, "fourth": "Zr", "fourth_percent": 11, "nitrogen": 0}, "nominal_atomic_percent": {"Al": 5.83, "Ge": 5.49, "O": 65.69, "Si": 19.21, "Zr": 3.77}, "method": "One cell of this glass, which learned potentials quenched from the melt and DFT then relaxed. One cell's values scatter about the glass's. Springs kept the hot anions from pairing. So fast a quench leaves more disorder than a real glass has, and the composition may really crystallise or unmix. VASP then calculated the cells in r²SCAN+rVV10 at one k-point, without spin. A learned potential proposes how the ions follow a strain or a field, and directions in which it slides are pinned. That can leave one cell's modulus a fifth too high. The moduli are Voigt's averages, an upper bound. Neighbours are counted within 1.32 times the cation's usual distance to its three nearest anions, and their means are over the cations. The mean bond length averages each kind of bond's median. The formation energy is from the elements' crystals and molecules, with no correction. The electrons' responses are plain r²SCAN's. The spectrum is of independent electrons on a finer mesh, with the empty bands raised by HSE06's shift. Tauc's line is fitted where α is 30,000 to 200,000 per cm, and no gap is given where it ends well below the cells' lowest transitions. The index is at 633 nm, from ε∞ in a finite field, with that spectrum's dispersion.", "check_against_measurements": {"summary": "Against measurements on dense films and bulk glasses of oxides and oxynitrides, this method's mean error, and its root-mean-square error in a change, were: density 1% low and 5% (45 cases); Young's modulus 18% low and 21% (29 cases); index 1% high and 3% (34 cases); dielectric constant κ 3% low and 37% (76 cases); Tauc gap 13% low and 23% (31 cases, and 1 with no value). Over amorphous materials of all sorts, they were 1% high and 2% for 50 bond lengths, and 1% high and 13% for 53 coordination numbers. No formation energy or thermal conductivity was compared.", "properties": {"density": {"bar": "met", "least_change_taken_as_resolved": "12%"}, "Young's modulus": {"bar": "missed, with an error in a change of 21% (23% among films), against a bar of 11% and 64% for predicting no change", "least_change_taken_as_resolved": "26%"}, "refractive index": {"bar": "missed, with an error in a change of 4.1% among films, against a bar of 3.5% and 19% for predicting no change", "least_change_taken_as_resolved": "7%"}, "dielectric constant κ": {"bar": "missed, with an error in a change of 37% (45% among films), against a bar of 15% and 90% for predicting no change", "least_change_taken_as_resolved": "57%"}, "Tauc gap": {"bar": "missed, with an error in a change of 23%, against a bar of 9% and 39% for predicting no change", "least_change_taken_as_resolved": "26%"}, "mean bond length": {"bar": "missed, with an error in a change of 2.7% among films, against a bar of 2% and 22% for predicting no change", "least_change_taken_as_resolved": "4%"}, "mean coordination number": {"bar": "missed, with an error in a change of 13% (15% among films), against a bar of 10% and 69% for predicting no change", "least_change_taken_as_resolved": "17%"}}}, "atoms_in_the_cell": {"Al": 6, "Ge": 6, "O": 67, "Si": 19, "Zr": 4}, "density_g_per_cm3": 3.111, "youngs_modulus_gpa": 80.223, "mean_coordination": 4.229, "mean_bond_length_angstrom": 1.744, "formation_energy_ev_per_atom": -2.814, "static_dielectric_constant": 6.113, "refractive_index": 1.63, "tauc_gap_ev": 6.027, "bulk_modulus_gpa": 54.387, "shear_modulus_gpa": 31.983, "electronic_dielectric_constant": 2.614, "hse06_gap_between_levels_at_gamma_ev": 5.502, "failures": [], "structure_from_the_learned_potential": {"cubic_cell_side_angstrom": 11.17, "positions_angstrom": {"Al": [[7.696, 10.476, 2.217], [7.649, 8.77, 0.191], [8.545, 9.372, 6.92], [4.819, 3.458, 4.267], [0.983, 10.366, 4.176], [0.661, 4.679, 1.52]], "Ge": [[3.325, 6.399, 7.633], [2.294, 8.877, 0.673], [10.869, 5.322, 5.822], [8.382, 2.423, 7.948], [0.571, 1.411, 2.25], [10.428, 11.134, 8.534]], "O": [[8.344, 4.425, 10.576], [2.161, 2.298, 6.473], [2.876, 9.858, 10.516], [9.197, 3.927, 7.764], [9.874, 5.96, 9.182], [5.786, 2.686, 11.002], [0.699, 4.484, 6.966], [3.749, 0.9, 9.285], [0.632, 6.554, 5.049], [6.654, 0.351, 10.035], [5.565, 3.499, 5.815], [10.126, 9.859, 7.424], [8.235, 2.943, 3.212], [5.129, 10.103, 8.347], [2.477, 6.333, 9.137], [1.822, 8.874, 4.471], [10.552, 5.602, 0.513], [3.101, 3.776, 4.278], [4.576, 0.455, 0.521], [7.608, 0.363, 3.616], [0.583, 9.269, 0.973], [0.98, 2.91, 1.411], [7.374, 5.887, 8.16], [9.934, 4.083, 5.014], [2.516, 7.596, 6.686], [4.492, 5.361, 10.59], [2.007, 1.079, 11.149], [7.644, 1.94, 6.429], [9.557, 6.22, 6.607], [3.294, 4.819, 6.867], [10.757, 3.511, 10.115], [3.177, 6.574, 4.412], [0.738, 0.862, 8.182], [7.108, 8.96, 9.756], [1.643, 0.265, 2.921], [10.233, 4.415, 2.517], [9.308, 1.315, 8.866], [8.241, 7.222, 0.569], [3.544, 9.262, 1.883], [7.068, 1.038, 1.398], [2.56, 7.189, 0.383], [6.133, 6.33, 5.7], [1.947, 4.71, 0.024], [8.874, 8.635, 5.308], [8.916, 9.928, 0.858], [5.111, 1.26, 7.08], [8.061, 8.977, 3.109], [10.582, 9.828, 3.57], [10.61, 10.325, 10.064], [2.932, 10.998, 7.042], [10.706, 1.989, 3.562], [5.431, 8.808, 3.733], [10.624, 0.612, 1.138], [6.668, 3.057, 8.385], [4.718, 5.019, 3.066], [5.151, 7.198, 1.656], [0.778, 0.15, 5.606], [7.088, 8.225, 6.879], [7.627, 10.603, 7.743], [5.678, 2.335, 3.283], [2.315, 3.399, 8.784], [4.974, 6.841, 8.04], [1.825, 5.393, 2.572], [6.683, 5.013, 1.221], [9.798, 7.188, 3.19], [6.334, 9.499, 1.329], [7.107, 6.347, 3.244]], "Si": [[3.292, 0.248, 10.698], [9.905, 4.853, 10.374], [7.13, 1.76, 2.992], [4.225, 0.199, 7.905], [3.035, 5.214, 3.563], [5.856, 5.893, 2.274], [2.939, 5.9, 10.627], [2.12, 3.734, 7.22], [9.533, 8.688, 3.781], [6.355, 6.794, 7.226], [5.994, 1.12, 0.12], [8.965, 5.514, 7.929], [1.625, 0.779, 6.768], [10.544, 10.31, 0.497], [9.792, 3.296, 3.609], [2.01, 7.462, 5.137], [6.136, 2.466, 6.861], [5.049, 8.752, 2.152], [6.638, 10.272, 8.952]], "Zr": [[6.31, 4.431, 10.429], [6.908, 7.891, 4.67], [8.862, 6.01, 1.904], [1.404, 2.843, 10.396]]}}, "structure_relaxed_by_dft": {"cubic_cell_side_angstrom": 11.108, "positions_angstrom": {"Al": [[7.655, 10.404, 2.208], [7.606, 8.71, 0.179], [8.539, 9.291, 6.886], [4.732, 3.403, 4.229], [0.975, 10.328, 4.149], [0.656, 4.66, 1.496]], "Ge": [[3.292, 6.411, 7.624], [2.284, 8.82, 0.68], [10.794, 5.332, 5.782], [8.36, 2.393, 7.886], [0.57, 1.415, 2.249], [10.407, 11.045, 8.49]], "O": [[8.322, 4.436, 10.563], [2.174, 2.298, 6.438], [2.891, 9.754, 10.431], [9.165, 3.907, 7.727], [9.821, 5.968, 9.121], [5.76, 2.688, 10.918], [0.695, 4.479, 6.913], [3.726, 0.876, 9.201], [0.613, 6.591, 5.047], [6.64, 0.361, 9.946], [5.526, 3.491, 5.753], [10.122, 9.734, 7.413], [8.143, 2.935, 3.205], [5.125, 10.025, 8.257], [2.418, 6.33, 9.114], [1.854, 8.871, 4.439], [10.528, 5.623, 0.506], [3.018, 3.745, 4.28], [4.564, 0.445, 0.494], [7.545, 0.341, 3.612], [0.584, 9.215, 0.997], [1.002, 2.894, 1.402], [7.297, 5.813, 8.164], [9.852, 4.112, 4.957], [2.505, 7.621, 6.675], [4.473, 5.35, 10.52], [1.988, 1.022, 11.094], [7.638, 1.951, 6.343], [9.45, 6.204, 6.553], [3.293, 4.837, 6.84], [10.713, 3.516, 10.053], [3.162, 6.549, 4.412], [0.77, 0.863, 8.153], [7.099, 8.905, 9.673], [1.667, 0.294, 2.926], [10.146, 4.342, 2.438], [9.288, 1.293, 8.818], [8.169, 7.153, 0.548], [3.521, 9.232, 1.888], [7.042, 1.028, 1.381], [2.542, 7.127, 0.443], [6.039, 6.309, 5.709], [1.948, 4.662, 0.037], [8.842, 8.593, 5.274], [8.865, 9.864, 0.851], [5.111, 1.239, 7.003], [8.017, 8.895, 3.077], [10.535, 9.758, 3.522], [10.584, 10.261, 10.024], [2.924, 10.921, 6.948], [10.626, 1.971, 3.562], [5.41, 8.771, 3.733], [10.548, 0.62, 1.149], [6.648, 3.029, 8.321], [4.648, 4.961, 3.05], [5.111, 7.152, 1.662], [0.733, 0.176, 5.576], [7.111, 8.144, 6.895], [7.622, 10.56, 7.656], [5.589, 2.28, 3.247], [2.327, 3.398, 8.741], [4.933, 6.861, 8.065], [1.765, 5.392, 2.587], [6.634, 4.963, 1.227], [9.73, 7.091, 3.185], [6.299, 9.444, 1.311], [7.045, 6.286, 3.259]], "Si": [[3.281, 0.215, 10.616], [9.875, 4.866, 10.319], [7.058, 1.734, 2.979], [4.216, 0.181, 7.82], [2.979, 5.188, 3.566], [5.799, 5.838, 2.28], [2.915, 5.869, 10.586], [2.124, 3.739, 7.178], [9.494, 8.606, 3.744], [6.3, 6.759, 7.234], [5.979, 1.123, 0.097], [8.899, 5.488, 7.888], [1.624, 0.784, 6.721], [10.486, 10.25, 0.515], [9.704, 3.273, 3.583], [2.011, 7.467, 5.126], [6.121, 2.458, 6.787], [5.021, 8.71, 2.153], [6.631, 10.217, 8.868]], "Zr": [[6.288, 4.436, 10.337], [6.873, 7.837, 4.671], [8.774, 5.922, 1.876], [1.401, 2.798, 10.333]]}}, "run_times": ["melt and quench on the learned potential PET-MAD-S 1.6 (with VASP's single points, to correct its pressure), 6 runs (99 to 102 atoms): 3,440 to 6,379 s each on 4 vCPUs (AMD EPYC, Intel Xeon).", "r²SCAN+rVV10 relaxation in VASP, 6 runs (99 to 102 atoms): 434 to 1,296 s each on 16 vCPUs (AMD EPYC, Intel Xeon).", "r²SCAN response to a field in VASP, 4 runs (99 to 102 atoms): 1,174 to 2,251 s each on 16 vCPUs (AMD EPYC).", "r²SCAN+rVV10 force constants in VASP, 4 runs (99 to 102 atoms): 820 to 1,528 s each on 16 vCPUs (AMD EPYC, Intel Xeon).", "r²SCAN+rVV10 elastic constants in VASP, 6 runs (99 to 102 atoms): 1,256 to 2,011 s each on 16 vCPUs (AMD EPYC, Intel Xeon).", "HSE06 levels in VASP, 4 runs (99 to 102 atoms): 132 to 211 s each on 16 vCPUs (AMD EPYC).", "r²SCAN optical spectrum in VASP, 4 runs (99 to 102 atoms): 541 to 826 s each on 16 vCPUs (AMD EPYC, Intel Xeon).", "r²SCAN response to a field in VASP (again, by damped steps, as the Born charges had missed their sum rule) (99 atoms): 1,652 s on 16 vCPUs (AMD EPYC)."]}